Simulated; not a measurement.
{"formula": "Ca9Y3Co4O24", "space_group": "P1", "property": "electric field gradients and quadrupole couplings", "method": {"name": "r²SCAN+U (U = 2.3 eV on Co)", "program": "dft", "known_error": "In our tests on 74 crystals, none a known magnet or with a U, 83 quadrupole couplings lay typically 10% from the measured ones, but small ones can be far off, and in four salts with nearly degenerate d orbitals Fe's Mössbauer splittings were mostly 1.6 to 3 times too large."}, "notes": ["The gradients are for atoms at rest. Vzz is the tensor's principal value of largest size. A coupling is the size of eQVzz/h, for the isotope's tabulated quadrupole moment Q (Stone, IAEA, INDC(NDS)-0833, 2021). A site's number counts its element's sites in the structure's order.", "The gradients are those of the magnetic state, whose order, uneven filling of the orbitals or slight distortion can give a site a gradient or an asymmetry that the structure's symmetry forbids. Where it makes a site's atoms differ, the largest is given. An NQR line leaves out the hyperfine field of that order, which would split it.", "The remaining notes are on the crystal's structure and ground state.", "In our tests on oxides, the gap in r²SCAN with a U missed measured ones by 0.5 eV on average, and was about as often too wide as too narrow.", "r²SCAN+U can choose the wrong magnetic order, or give one to a crystal that really has none."], "caution": "Some of these results are doubtful; see the notes after them.", "structure": {"cell": {"a": 6.322, "b": 6.316, "c": 12.481, "alpha": 88.05, "beta": 88.8, "gamma": 89.59}, "sites": [["Ca", "1a", 0, 0, 0], ["Ca", "1a", 0.0113, 0.0033, 0.4989], ["Ca", "1a", 0.3649, 0.3004, 0.6755], ["Ca", "1a", 0.3577, 0.2917, 0.1761], ["Ca", "1a", 0.5108, 0.1451, 0.4271], ["Ca", "1a", 0.7182, 0.6545, 0.3271], ["Ca", "1a", 0.7142, 0.6502, 0.8242], ["Ca", "1a", 0.8605, 0.5143, 0.5714], ["Ca", "1a", 0.8582, 0.5026, 0.0734], ["Y", "1a", 0.2084, 0.8, 0.2492], ["Y", "1a", 0.2172, 0.7992, 0.7519], ["Y", "1a", 0.4995, 0.1518, 0.926], ["Co", "1a", 0.1024, 0.3959, 0.8736], ["Co", "1a", 0.1072, 0.3984, 0.3724], ["Co", "1a", 0.6088, 0.9035, 0.1275], ["Co", "1a", 0.6178, 0.9071, 0.6277], ["O", "1a", 0.045, 0.6834, 0.4049], ["O", "1a", 0.0404, 0.6808, 0.9071], ["O", "1a", 0.0509, 0.4653, 0.2352], ["O", "1a", 0.0506, 0.4637, 0.7351], ["O", "1a", 0.1831, 0.1135, 0.3349], ["O", "1a", 0.177, 0.1095, 0.8409], ["O", "1a", 0.1971, 0.3469, 0.5039], ["O", "1a", 0.177, 0.3338, 0.0092], ["O", "1a", 0.3259, 0.9714, 0.0886], ["O", "1a", 0.3319, 0.9743, 0.595], ["O", "1a", 0.3944, 0.489, 0.3389], ["O", "1a", 0.3897, 0.4662, 0.8424], ["O", "1a", 0.5202, 0.6172, 0.1629], ["O", "1a", 0.5361, 0.6363, 0.6589], ["O", "1a", 0.5419, 0.963, 0.2623], ["O", "1a", 0.5427, 0.9658, 0.7764], ["O", "1a", 0.6623, 0.8252, 0.9935], ["O", "1a", 0.6818, 0.8365, 0.487], ["O", "1a", 0.6757, 0.1788, 0.0892], ["O", "1a", 0.6857, 0.1766, 0.5994], ["O", "1a", 0.8203, 0.3244, 0.9059], ["O", "1a", 0.8361, 0.3265, 0.4097], ["O", "1a", 0.9005, 0.8324, 0.664], ["O", "1a", 0.8932, 0.8295, 0.1642]], "relaxed_in": "r²SCAN+U (U = 2.3 eV on Co)", "starting_structure": "a calculated one from the Materials Project"}, "values": {"sites": {"Ca1": {"Vzz_1e21_V_per_m2": -3.11, "asymmetry": 0.24, "isotope": "43Ca", "quadrupole_coupling_size_MHz": 3.06, "highest_NQR_line_MHz": 0.653}, "Ca2": {"Vzz_1e21_V_per_m2": -3.01, "asymmetry": 0.7, "isotope": "43Ca", "quadrupole_coupling_size_MHz": 2.97, "highest_NQR_line_MHz": 0.603}, "Ca3": {"Vzz_1e21_V_per_m2": -4.16, "asymmetry": 0.41, "isotope": "43Ca", "quadrupole_coupling_size_MHz": 4.1, "highest_NQR_line_MHz": 0.864}, "Ca4": {"Vzz_1e21_V_per_m2": -3.34, "asymmetry": 0.78, "isotope": "43Ca", "quadrupole_coupling_size_MHz": 3.29, "highest_NQR_line_MHz": 0.66}, "Ca5": {"Vzz_1e21_V_per_m2": -3.0, "asymmetry": 0.16, "isotope": "43Ca", "quadrupole_coupling_size_MHz": 2.95, "highest_NQR_line_MHz": 0.632}, "Ca6": {"Vzz_1e21_V_per_m2": -3.49, "asymmetry": 0.52, "isotope": "43Ca", "quadrupole_coupling_size_MHz": 3.44, "highest_NQR_line_MHz": 0.716}, "Ca7": {"Vzz_1e21_V_per_m2": -4.02, "asymmetry": 0.68, "isotope": "43Ca", "quadrupole_coupling_size_MHz": 3.96, "highest_NQR_line_MHz": 0.808}, "Ca8": {"Vzz_1e21_V_per_m2": -3.3, "asymmetry": 0.34, "isotope": "43Ca", "quadrupole_coupling_size_MHz": 3.25, "highest_NQR_line_MHz": 0.689}, "Ca9": {"Vzz_1e21_V_per_m2": -3.09, "asymmetry": 0.03, "isotope": "43Ca", "quadrupole_coupling_size_MHz": 3.05, "highest_NQR_line_MHz": 0.653}, "Y1": {"Vzz_1e21_V_per_m2": -7.69, "asymmetry": 0.13}, "Y2": {"Vzz_1e21_V_per_m2": -9.42, "asymmetry": 0.22}, "Y3": {"Vzz_1e21_V_per_m2": -8.46, "asymmetry": 0.06}, "Co1": {"Vzz_1e21_V_per_m2": 12.3, "asymmetry": 0.13, "Vzz_axis": "towards a neighbouring O", "isotope": "59Co", "quadrupole_coupling_size_MHz": 125, "highest_NQR_line_MHz": 26.8}, "Co2": {"Vzz_1e21_V_per_m2": 11.0, "asymmetry": 0.13, "Vzz_axis": "towards a neighbouring O", "isotope": "59Co", "quadrupole_coupling_size_MHz": 112, "highest_NQR_line_MHz": 24.0}, "Co3": {"Vzz_1e21_V_per_m2": 10.9, "asymmetry": 0.18, "Vzz_axis": "towards a neighbouring O", "isotope": "59Co", "quadrupole_coupling_size_MHz": 111, "highest_NQR_line_MHz": 23.7}, "Co4": {"Vzz_1e21_V_per_m2": 12.0, "asymmetry": 0.31, "Vzz_axis": "at 16° to its shortest bond (to O)", "isotope": "59Co", "quadrupole_coupling_size_MHz": 122, "highest_NQR_line_MHz": 25.9}, "O1": {"Vzz_1e21_V_per_m2": 13.1, "asymmetry": 0.25, "isotope": "17O", "quadrupole_coupling_size_MHz": 8.09, "highest_NQR_line_MHz": 2.4}, "O2": {"Vzz_1e21_V_per_m2": 12.7, "asymmetry": 0.25, "isotope": "17O", "quadrupole_coupling_size_MHz": 7.88, "highest_NQR_line_MHz": 2.34}, "O3": {"Vzz_1e21_V_per_m2": 9.19, "asymmetry": 0.04, "isotope": "17O", "quadrupole_coupling_size_MHz": 5.69, "highest_NQR_line_MHz": 1.71}, "O4": {"Vzz_1e21_V_per_m2": 9.05, "asymmetry": 0.22, "isotope": "17O", "quadrupole_coupling_size_MHz": 5.6, "highest_NQR_line_MHz": 1.66}, "O5": {"Vzz_1e21_V_per_m2": 10.8, "asymmetry": 0.14, "isotope": "17O", "quadrupole_coupling_size_MHz": 6.71, "highest_NQR_line_MHz": 2.0}, "O6": {"Vzz_1e21_V_per_m2": 11.2, "asymmetry": 0.26, "isotope": "17O", "quadrupole_coupling_size_MHz": 6.92, "highest_NQR_line_MHz": 2.05}, "O7": {"Vzz_1e21_V_per_m2": 7.36, "asymmetry": 0.43, "isotope": "17O", "quadrupole_coupling_size_MHz": 4.56, "highest_NQR_line_MHz": 1.32}, "O8": {"Vzz_1e21_V_per_m2": 9.35, "asymmetry": 0.17, "isotope": "17O", "quadrupole_coupling_size_MHz": 5.79, "highest_NQR_line_MHz": 1.73}, "O9": {"Vzz_1e21_V_per_m2": 11.9, "asymmetry": 0.37, "isotope": "17O", "quadrupole_coupling_size_MHz": 7.39, "highest_NQR_line_MHz": 2.16}, "O10": {"Vzz_1e21_V_per_m2": 12.3, "asymmetry": 0.08, "isotope": "17O", "quadrupole_coupling_size_MHz": 7.61, "highest_NQR_line_MHz": 2.28}, "O11": {"Vzz_1e21_V_per_m2": 10.4, "asymmetry": 0.97, "isotope": "17O", "quadrupole_coupling_size_MHz": 6.41, "highest_NQR_line_MHz": 1.7}, "O12": {"Vzz_1e21_V_per_m2": 11.5, "asymmetry": 0.24, "isotope": "17O", "quadrupole_coupling_size_MHz": 7.15, "highest_NQR_line_MHz": 2.12}, "O13": {"Vzz_1e21_V_per_m2": 9.11, "asymmetry": 0.97, "isotope": "17O", "quadrupole_coupling_size_MHz": 5.64, "highest_NQR_line_MHz": 1.5}, "O14": {"Vzz_1e21_V_per_m2": 9.61, "asymmetry": 0.15, "isotope": "17O", "quadrupole_coupling_size_MHz": 5.95, "highest_NQR_line_MHz": 1.78}, "O15": {"Vzz_1e21_V_per_m2": 8.7, "asymmetry": 0.19, "isotope": "17O", "quadrupole_coupling_size_MHz": 5.38, "highest_NQR_line_MHz": 1.6}, "O16": {"Vzz_1e21_V_per_m2": 9.95, "asymmetry": 0.25, "isotope": "17O", "quadrupole_coupling_size_MHz": 6.16, "highest_NQR_line_MHz": 1.83}, "O17": {"Vzz_1e21_V_per_m2": 7.99, "asymmetry": 0.21, "isotope": "17O", "quadrupole_coupling_size_MHz": 4.94, "highest_NQR_line_MHz": 1.47}, "O18": {"Vzz_1e21_V_per_m2": 14.3, "asymmetry": 0.23, "isotope": "17O", "quadrupole_coupling_size_MHz": 8.88, "highest_NQR_line_MHz": 2.64}, "O19": {"Vzz_1e21_V_per_m2": 12.6, "asymmetry": 0.18, "isotope": "17O", "quadrupole_coupling_size_MHz": 7.82, "highest_NQR_line_MHz": 2.33}, "O20": {"Vzz_1e21_V_per_m2": 8.51, "asymmetry": 0.34, "isotope": "17O", "quadrupole_coupling_size_MHz": 5.27, "highest_NQR_line_MHz": 1.55}, "O21": {"Vzz_1e21_V_per_m2": 10.8, "asymmetry": 0.2, "isotope": "17O", "quadrupole_coupling_size_MHz": 6.66, "highest_NQR_line_MHz": 1.98}, "O22": {"Vzz_1e21_V_per_m2": 13.2, "asymmetry": 0.29, "isotope": "17O", "quadrupole_coupling_size_MHz": 8.16, "highest_NQR_line_MHz": 2.41}, "O23": {"Vzz_1e21_V_per_m2": 11.2, "asymmetry": 0.09, "isotope": "17O", "quadrupole_coupling_size_MHz": 6.91, "highest_NQR_line_MHz": 2.07}, "O24": {"Vzz_1e21_V_per_m2": 11.3, "asymmetry": 0.18, "isotope": "17O", "quadrupole_coupling_size_MHz": 7.02, "highest_NQR_line_MHz": 2.09}}}, "ground_state": {"method": "r²SCAN+U", "program": "dft", "energy_above_hull_meV_per_atom": 136, "magnetic_order": "ferromagnetic", "kind_of_order_is_decided_in_this_method": false}, "notes_on_the_results": {"notes": ["By Löwdin's projections, Co1's d orbitals hold 6.97 electrons, and dxy + dx²−y² − (dxz + dyz)/2 − dz² is +0.54, with z along the axis of Vzz; Co2's d orbitals hold 6.99 electrons, and dxy + dx²−y² − (dxz + dyz)/2 − dz² is +0.53, with z along the axis of Vzz; Co4's d orbitals hold 6.97 electrons, and dxy + dx²−y² − (dxz + dyz)/2 − dz² is +0.53, with z along the axis of Vzz. These counts move charge from anions to cations, so they compare only between sites with like neighbours, and to about 0.03 electron. A positive imbalance makes Vzz more positive, but uneven p orbitals, which aren't counted, often outweigh it.", "Where the asymmetry is near 1, Vzz's sign and axis say little.", "The remaining notes are on the crystal's structure and ground state.", "The magnetic order is undecided, since the lowest states are too close to rank with confidence.", "The gap depends on the order: in r²SCAN+U and on the same k-points, another state, with opposed spins and no net moment, has a gap that is 0.07 eV wider.", "The electrons with a U may settle in several states, and this is the lowest that a search found in this cell."]}, "run_times": {"this_property": ["r²SCAN+U single point with electric field gradients (40 atoms, 96 k-points, spin-polarised): 5.6 min on 16 vCPUs (AMD EPYC).", "r²SCAN+U single point (40 atoms, 96 k-points, spin-polarised): 7.2 min on 16 vCPUs (AMD EPYC).", "Together these used 3.4 vCPU-hours."]}}